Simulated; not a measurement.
{"formula": "Ba2Pt4AgSb3", "space_group": "P-4m2", "property": "plasma frequency and Fermi velocity", "method": {"name": "r²SCAN", "program": "The DFT code and BoltzTraP2 26.3.1", "known_error": "In our tests on 28 metals, its plasma frequencies missed the measured ones by 13% in the median and were mostly too high, most of all in the magnets Fe and FeSn, at 1.7 and 2.6 times the measured."}, "notes": ["BoltzTraP2 interpolated the bands from 594 irreducible k-points. The sums over the Fermi surface are at 300 K, without spin–orbit coupling. The plasma frequency is Drude's, unscreened. All electrons are taken to have one mean free path λ, which isn't calculated. Correlations that make electrons heavier are left out."], "values": {"plasma_frequency_eV": 4.03, "rms_fermi_velocity_1e5_m_per_s": 6.02, "resistivity_times_mean_free_path_1e-16_ohm_m2": 18.9, "lowest_plasma_frequency_eV": 3.08, "highest_plasma_frequency_eV": 4.42, "resistivity_times_mean_free_path_along_best_axis_1e-16_ohm_m2": 15.5, "resistivity_times_mean_free_path_along_worst_axis_1e-16_ohm_m2": 33.2}, "structure": {"cell": {"a": 4.741, "c": 10.586}, "sites": [["Ba", "2g", 0, 0.5, 0.2527], ["Pt", "1a", 0, 0, 0], ["Pt", "1b", 0.5, 0.5, 0], ["Pt", "2g", 0, 0.5, 0.6262], ["Ag", "1c", 0.5, 0.5, 0.5], ["Sb", "1d", 0, 0, 0.5], ["Sb", "2g", 0, 0.5, 0.8762]], "relaxed_in": "r²SCAN", "starting_structure": "a calculated one from the Alexandria database"}, "ground_state": {"method": "r²SCAN", "program": "dft", "energy_above_hull_meV_per_atom": 0, "magnetic_order": "none"}, "notes_on_the_results": {"notes": ["The plasma frequency is 4.42 eV in the ab plane and 3.08 along c, with a root mean square of 4.03. On their own k-mesh, these sums have 0.41 states per eV and atom at the Fermi level.", "The resistivity times λ is 15.5 × 10⁻¹⁶ Ω m² in the ab plane and 33.2 along c, with a harmonic mean of 18.9."]}, "run_times": {"this_property": ["r²SCAN single point with band energies (10 atoms, 196 k-points, bands at 40 k-points): 27 s on 4 vCPUs (AMD EPYC).", "r²SCAN single point with band energies, 6 runs (10 atoms, 196 k-points): from 18 s (bands at 105 k-points) to 42 s (bands at 320 k-points) on 16 vCPUs (AMD EPYC), summing to 3.3 min.", "BoltzTraP2, band interpolation and Boltzmann transport, 4 runs (10 atoms, 6 bands): from 4 s (40 irreducible k-points) to 5 s (594 irreducible k-points) on 4 vCPUs (AMD EPYC), summing to 17 s.", "Together these used 56 vCPU-minutes."]}}